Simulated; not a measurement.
{"formula": "K3ZnFe2F9", "space_group": "C2", "property": "magnetic ground state among collinear orders", "method": {"name": "r²SCAN+U (U = 2.5 eV on Fe)", "program": "dft", "known_error": "On oxides and halides with a U in our tests, it told rightly whether a magnet has a net moment or is an antiferromagnet in 158 of 184, missed measured ordered moments by 0.3 μB on average, and gave an order to 10 of 11 that really have none. Its competing phases and elements may have used any of our builds. Put on one zero, their energies agreed within 0.13 meV per atom in nine of ten, but about one magnetic run in fifty ended in another state."}, "notes": ["The moments are spins alone, and a site's is that within a sphere whose radius is about 0.4 of its atom's shortest bond.", "A label such as F3 counts that element's sites, in the structure's order.", "In our tests on five chlorides and bromides, the gap in r²SCAN with a U was up to 1.5 eV too narrow. We have tested no fluoride, whose gap may be several eV too narrow.", "With a U, an order of the d orbitals can distort a crystal far more than it really does."], "caution": "Some of these results are doubtful; see the notes after them.", "structure": {"cell": {"a": 10.074, "b": 5.77, "c": 7.099, "beta": 90.69}, "sites": [["K", "2a", 0, 0, 0], ["K", "4c", 0.1658, 0.5078, 0.3346], ["Zn", "2b", 0, 0.0081, 0.5], ["Fe", "4c", 0.1673, 0.503, 0.8312], ["F", "2a", 0, 0.4954, 0], ["F", "4c", 0.084, 0.7661, 0.6656], ["F", "4c", 0.0854, 0.2629, 0.6616], ["F", "4c", 0.1613, 0.0116, 0.335], ["F", "4c", 0.2491, 0.7368, 0.0034]], "relaxed_in": "r²SCAN+U (U = 2.5 eV on Fe)", "starting_structure": "a calculated one from the Alexandria database"}, "values": {"magnetic_order": "antiferromagnetic", "kind_of_order_is_decided_in_this_method": true, "net_moment_μB_per_formula_unit": 0.0, "site_moments_μB": {"Fe": [3.43, -3.43], "F3": [0.04, -0.04]}, "list_of_orders": [{"order": "the ground state's order (spins opposed in all of the Fe–Fe pairs at 4.10 Å, all at 4.16 Å, all at 5.75 Å and half at 5.78 Å)", "energy_meV_per_magnetic_atom": -20}, {"order": "spins opposed in all of the Fe–Fe pairs at 4.10 Å, all at 4.16 Å, none at 5.75 Å and none at 5.78 Å", "energy_meV_per_magnetic_atom": -19.2}, {"order": "spins opposed in all of the Fe–Fe pairs at 4.10 Å, none at 4.16 Å, none at 5.75 Å and half at 5.78 Å", "energy_meV_per_magnetic_atom": -15.0}, {"order": "spins opposed in all of the Fe–Fe pairs at 4.10 Å, none at 4.16 Å, all at 5.75 Å and none at 5.78 Å", "energy_meV_per_magnetic_atom": -14.7}, {"order": "parallel spins", "energy_meV_per_magnetic_atom": 0}]}, "ground_state": {"method": "r²SCAN+U", "program": "dft", "energy_above_hull_meV_per_atom": 2}, "notes_on_the_results": {"notes": ["By their coarse meshes of k-points, the list's energies can be several meV off.", "The crystal's relaxation began in space group P-3m1 with 15 atoms in the primitive cell, and didn't keep that symmetry.", "Spins are opposed in all of the Fe–Fe pairs at 4.09 Å and in all at 4.16 Å. The spins form alternating (001) layers, 2.4 to 4.7 Å apart. The pairs that F bridges at over 140° are Fe–F–Fe at 4.09 Å (176°) and 4.16 Å (178°), all opposed.", "This is the lowest state found from ten collinear starts. The list's distances and energies, per Fe, are from rougher runs with fewer k-points, on the structure relaxed from parallel spins. With the two compared states relaxed and with the full k-points, this state lies 20 meV per Fe below parallel spins. The list leaves out further states, from −7.9 up.", "The electrons with a U may settle in several states, and this is the lowest that a search found in this cell. The orbitals with a U have less symmetry than the starting structure, and the atoms were free to follow. A run that starts from free atoms' orbitals, with high parallel spins, ends instead in a metal. That lies 100 meV per atom above the lowest state that a search of the orbitals finds, with both on a starting guess that a learned potential had relaxed and DFT hadn't."]}}